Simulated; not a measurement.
{"formula": "LaBi5O9", "space_group": "Cm", "property": "electronic permittivity and Born charges", "method": {"name": "HSE06 perturbation theory, with the ions held, on the structure from r²SCAN", "program": "dft", "known_error": "In our tests of HSE06 on 19 crystals without moments, the electronic permittivity was typically 2% from the measured one, and at worst 35% too low."}, "notes": ["Those differ slightly, which adds to the error of any difference between the runs, and can by itself fail a check.", "The indices and the reflectance, at normal incidence, hold well below the gap and above the vibrations, and the polarisability is by Clausius and Mossotti's relation. A single permittivity is a mean over directions, and the single index and the reflectance follow from the mean electronic permittivity. The principal indices are listed lowest first, and the birefringence is their spread.", "Tensors have x along a and y in the plane of a and b, and a Born tensor is that of the atom at its site's listed position, with a row for each direction of the field. An element's sites are numbered in the structure's order.", "The values leave out spin–orbit coupling.", "The remaining notes are on the crystal's structure and ground state.", "The gap in r²SCAN is typically 20 to 30% too narrow, by our tests."], "caution": "Some of these results are doubtful; see the notes after them.", "structure": {"cell": {"a": 18.819, "b": 3.968, "c": 6.908, "beta": 97.45}, "sites": [["La", "2a", 0, 0, 0], ["Bi", "2a", 0.1577, 0, 0.3979], ["Bi", "2a", 0.3307, 0, 0.0764], ["Bi", "2a", 0.4778, 0, 0.4919], ["Bi", "2a", 0.6626, 0, 0.8857], ["Bi", "2a", 0.8267, 0, 0.6267], ["O", "2a", 0.0484, 0, 0.3526], ["O", "2a", 0.1464, 0, 0.055], ["O", "2a", 0.2764, 0, 0.7711], ["O", "2a", 0.3619, 0, 0.4539], ["O", "2a", 0.4463, 0, 0.1402], ["O", "2a", 0.5516, 0, 0.8506], ["O", "2a", 0.6541, 0, 0.557], ["O", "2a", 0.8605, 0, 0.9573], ["O", "2a", 0.9445, 0, 0.6534]], "relaxed_in": "r²SCAN", "starting_structure": "a calculated one from the Materials Project"}, "values": {"electronic_permittivity": 5.31, "refractive_index": 2.3, "principal_refractive_indices": [2.26, 2.307, 2.344], "birefringence": 0.084, "reflectance_below_the_gap": 0.156, "electronic_polarisability_Å3_per_formula_unit": 36.0, "electronic_permittivity_tensor": [[5.11, 0, -0.02], [0, 5.49, 0], [-0.02, 0, 5.32]], "born_charges_e": [{"site": "La", "mean": 4.21, "tensor": [[4.27, 0, -0.1], [0, 4.06, 0], [0.02, 0, 4.3]]}, {"site": "Bi1", "mean": 3.77, "tensor": [[3.58, 0, 0.52], [0, 3.64, 0], [0.56, 0, 4.08]]}, {"site": "Bi2", "mean": 3.94, "tensor": [[3.13, 0, 1.16], [0, 3.91, 0], [1.48, 0, 4.79]]}, {"site": "Bi3", "mean": 4.46, "tensor": [[4.61, 0, 0.04], [0, 4.53, 0], [-0.12, 0, 4.24]]}, {"site": "Bi4", "mean": 3.89, "tensor": [[4.15, 0, -0.61], [0, 4.02, 0], [-0.56, 0, 3.49]]}, {"site": "Bi5", "mean": 4.35, "tensor": [[4.08, 0, -1.05], [0, 5.55, 0], [-1.33, 0, 3.42]]}, {"site": "O1", "mean": -2.59, "tensor": [[-3.61, 0, -0.09], [0, -2.04, 0], [-0.18, 0, -2.11]]}, {"site": "O2", "mean": -2.83, "tensor": [[-1.93, 0, 0.47], [0, -3.11, 0], [0.37, 0, -3.45]]}, {"site": "O3", "mean": -3.17, "tensor": [[-2.4, 0, -0.02], [0, -3.67, 0], [-0.04, 0, -3.44]]}, {"site": "O4", "mean": -2.9, "tensor": [[-2.99, 0, 0.11], [0, -2.86, 0], [0.38, 0, -2.86]]}, {"site": "O5", "mean": -2.71, "tensor": [[-3.02, 0, -0.05], [0, -2.19, 0], [-0.52, 0, -2.92]]}, {"site": "O6", "mean": -2.54, "tensor": [[-3.53, 0, -0.28], [0, -2.05, 0], [-0.2, 0, -2.05]]}, {"site": "O7", "mean": -2.66, "tensor": [[-1.69, 0, -0.04], [0, -3.34, 0], [0.02, 0, -2.95]]}, {"site": "O8", "mean": -2.53, "tensor": [[-1.73, 0, 0.01], [0, -3.51, 0], [-0.18, 0, -2.34]]}, {"site": "O9", "mean": -2.69, "tensor": [[-2.93, 0, -0.05], [0, -2.95, 0], [0.29, 0, -2.19]]}]}, "ground_state": {"method": "r²SCAN", "program": "dft", "energy_above_hull_meV_per_atom": 77, "magnetic_order": "none"}, "notes_on_the_results": {"notes": ["The field's k-mesh was a little too coarse. So HSE06's response is corrected by two thirds of the change that r²SCAN shows from that mesh to a converged one, since HSE06's electronic permittivity changed by about that share in our tests. Uncorrected, the mean electronic permittivity is 5.27.", "Light that passes straight through the layers has indices of 2.307 and 2.344, which differ by 0.037.", "The structure's stability wasn't tested in HSE06. In r²SCAN a vibration at Γ is imaginary, at 74i cm⁻¹.", "The remaining notes are on the crystal's structure and ground state.", "The crystal's relaxation moved far from the starting structure."]}, "run_times": {"this_property": ["HSE06 single point (15 atoms, 25 k-points): 21 s on 16 vCPUs (AMD EPYC).", "HSE06 DFPT permittivity and Born charges with their ground state (15 atoms, 25 k-points): 16 min on 16 vCPUs (AMD EPYC).", "r²SCAN DFPT permittivity and Born charges with their ground state (15 atoms, 25 k-points): 66 s on 16 vCPUs (AMD EPYC).", "r²SCAN DFPT permittivity and Born charges with their ground state (15 atoms, 60 k-points, further k-points of its own for the field's response): 66 s on 16 vCPUs (AMD EPYC).", "Together these used 5.0 vCPU-hours."]}}